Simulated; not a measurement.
{"formula": "RbGd2F7", "space_group": "Cmmm", "property": "magnetocrystalline anisotropy and orbital moments", "method": {"name": "r²SCAN with spin–orbit coupling, in the projected form, by second variation, and then self-consistently", "program": "dft", "known_error": "On insulators of Gd and Eu in our tests, the results that passed our checks missed the measured anisotropy by up to 0.4 meV for each such atom. r²SCAN has no unique form for spins that can tilt. On 60 random magnets with small cells, in the DFT code but with older PAW data and coarser k-meshes, the spin–orbit part in its multicollinear form, which we trust less, differed from the projected form's by a median of 21%, and had the other sign for 6."}, "notes": ["These values belong to the calculated collinear order, which may well not be the real one, and another order would have others.", "In the calculated order, spins are opposed in all of the Gd–Gd pairs at 3.79 Å and in none at 4.43 Å. The real crystal's pattern can be another.", "A half-filled f shell has next to no orbital moment, so its own anisotropy is small. In our tests on gadolinium and on compounds of it and of europium, the results that passed our checks missed the measured anisotropy by up to 0.4 meV for each such atom in insulators, in r²SCAN, and by up to 1.8 in metals, in PBEsol.", "The anisotropy is for 0 K, and includes the dipolar energy. We haven't tested the orbital moments against measurements.", "The remaining notes are on the crystal's structure and ground state.", "The gap of a halide in r²SCAN is typically 25 to 35% too narrow, by our tests.", "r²SCAN can choose the wrong magnetic order, or give one to a crystal that really has none."], "caution": "The crystal's structure or ground state is in some doubt; see the notes after the results.", "structure": {"cell": {"a": 7.141, "b": 11.463, "c": 4.432}, "sites": [["Rb", "2a", 0, 0, 0], ["Gd", "4j", 0, 0.3056, 0.5], ["F", "2c", 0.5, 0, 0.5], ["F", "4i", 0, 0.2856, 0], ["F", "8q", 0.1898, 0.1437, 0.5]], "relaxed_in": "r²SCAN", "starting_structure": "a calculated one from the Open Quantum Materials Database"}, "values": {"anisotropy_constant_MJ_per_m3": 0.16, "anisotropy_energy_meV_per_magnetic_atom": 0.09, "easy_axis": "b", "hard_axis": "c", "direction_is_clear_of_the_known_error": false, "orbital_moments_μB": {"spins along b": {"Gd": 0.015}, "spins along a": {"Gd": 0.015}}}, "ground_state": {"method": "r²SCAN", "program": "dft", "energy_above_hull_meV_per_atom": 47, "magnetic_order": "antiferromagnetic", "kind_of_order_is_decided_in_this_method": false}, "notes_on_the_results": {"notes": ["Spin–orbit coupling is added to the collinear state by second variation, and then self-consistently. In r²SCAN the spin moments within atomic spheres are Gd ±6.84 μB. Without spin–orbit coupling, and on a rough k-mesh, the gap is about 6.4 eV. With the coupling, the narrowest in the self-consistent runs is 6.05 eV.", "The easiest direction comes out as b. Spins along a cost 0.090 meV per magnetic atom more, and along c, the hardest, 0.155. The barrier between the first two is K = 0.159 MJ/m³. K is less than semilocal functionals can miss by for half-filled f shells, so which direction is easier isn't settled.", "In meV per magnetic atom, the energy along a less that along b is made of +0.019 from spin–orbit coupling in second variation, −0.001 from making it self-consistent and +0.073 from the dipolar fields between the atoms (without a sample's shape). Half the change in each element's spin–orbit energy is Rb +0.000, Gd +0.019, F +0.001. That splits what two elements cause together equally between them, and would add up to the first part if second order were exact.", "Orbital moments are means over a site's atoms, projected on orthogonalised (Löwdin) atomic orbitals, in second variation, and positive where parallel to the atom's spin.", "The dipolar part is summed over the spin density of the run without spin–orbit coupling. It leaves out each atom's field on itself, taking an atom to be all the points that lie nearest to it. With touching spheres as the atoms, it would be +0.072 meV per magnetic atom, in place of +0.073.", "In its projected form, r²SCAN sees the spin density only along the direction that is being tested, so a tilt of the spins away from that direction has no exchange field.", "The finest k-mesh has 480 points, with a smearing of 0.05 eV. The directions are compared by their free energies at that smearing. The PAW data and the cutoff, of 627 eV, are the defaults of the DFT code.", "The remaining notes are on the crystal's structure and ground state.", "The magnetic order is undecided, since the lowest states are too close to rank with confidence.", "The gap depends on the order: in r²SCAN and on the same k-points, another state, with a net moment of 14.0 μB per formula unit, has a gap that is 0.10 eV narrower."]}, "run_times": {"this_property": ["r²SCAN single point (10 atoms, 60 k-points, spin-polarised): 43 s on 8 vCPUs (Intel Xeon).", "NumPy and SciPy, dipolar sum over the spin density: 15 s on 8 vCPUs (Intel Xeon).", "r²SCAN single point with force-theorem magnetic anisotropy, continued from the converged state, 2 runs (10 atoms, 60 k-points, spin-polarised): 44 s and 2.5 min (480-point k-mesh for the non-self-consistent bands) on 8 vCPUs (Intel Xeon).", "r²SCAN+SOC single point, 3 runs (10 atoms, 480 k-points, non-collinear): 3.2 to 4.8 min each on 8 vCPUs (Intel Xeon), summing to 12 min.", "Together these used 2.1 vCPU-hours."]}}